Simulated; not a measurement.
{"formula": "Cu4Se3", "space_group": "Fd-3m", "property": "relaxed structure and formation energy", "method": {"name": "r²SCAN", "program": "dft", "known_error": "On compounds other than oxides and halides in our tests, it missed measured formation enthalpies by 0.06 eV per atom and volumes by 1.6% on average. Its competing phases and elements may have used any of our builds. Put on one zero, their energies agreed within 0.13 meV per atom in nine of ten, but about one magnetic run in fifty ended in another state."}, "notes": ["A learned potential took the relaxation's first steps, and DFT finished it. No distortion of lower symmetry was looked for, except any that an order of spins or orbitals brings, so the crystal may be unstable against one.", "The hull is built from a list of measured and predicted phases of these elements, in the same method. Most of those were relaxed by a learned potential and then loosely by DFT, which in a few left the potential's cell as it was.", "In our tests the cohesive energies of 22 transition metals missed by 0.4 eV per atom on average, and a compound carries its elements' errors in proportion.", "The states at the Fermi level are averaged over about 0.1 eV.", "A label such as Se1 counts that element's sites, in the structure's order.", "The formation energy is relative to fcc Cu and trigonal Se."], "values": {"formation_energy_eV_per_atom": -0.111, "energy_above_hull_meV_per_atom": 84, "cohesive_energy_eV_per_atom": 3.42, "band_gap_eV": 0.0, "states_at_fermi_level_per_eV_per_atom": 0.21, "unenhanced_sommerfeld_coefficient_mJ_per_K2_per_mol_of_atoms": 0.49, "density_g_per_cm3": 6.21, "volume_Å3_per_atom": 18.77, "magnetic_order": "none", "dimensions_of_bonding": 3, "is_polar": false, "nearest_neighbours_Å": {"Cu–Se": 2.35}, "neighbours": {"Cu": "4 Se (1 at 2.35 and 3 at 2.46 Å) [CuSe₄, with angles of 94 and 122°]", "Se1": "4 Cu at 2.35 Å", "Se2": "6 Cu at 2.46 Å"}, "shortest_distances_of_other_pairs_Å": {"Cu–Cu": 3.35}, "lowest_mixture_of_other_formulas": [{"formula": "Cu3Se2", "space_group": "P-42_1m", "share_of_atoms": 0.714, "formation_energy_eV_per_atom": -0.191, "structure_is_from": "the Materials Project"}, {"formula": "CuSe", "space_group": "P-3m1", "share_of_atoms": 0.286, "formation_energy_eV_per_atom": -0.203, "structure_is_from": "our own calculations"}], "energy_above_that_mixture_meV_per_atom": 84}, "structure": {"origin_choice": 2, "cell": {"a": 10.167}, "sites": [["Cu", "32e", 0.2584, 0.2584, 0.2584], ["Se", "8a", 0.125, 0.125, 0.125], ["Se", "16d", 0.5, 0.5, 0.5]], "relaxed_in": "r²SCAN", "before_relaxation": {"source": "a calculated one from the Alexandria database", "space_group": "Fd-3m", "origin_choice": 2, "cell": {"a": 10.259}, "sites": [["Cu", "32e", 0.258, 0.258, 0.258], ["Se", "8a", 0.125, 0.125, 0.125], ["Se", "16d", 0.5, 0.5, 0.5]]}}, "notes_on_the_results": {"notes": ["Through its 4 Se, Cu shares edges with 3 Cu, and corners with 12 Cu (Cu–Se–Cu 94 to 180°).", "Another structure of this formula, one from the Materials Project in space group R-3m, lies 27 meV per atom above the crystal.", "No lower state came from starting with parallel spins.", "Its electrons could fill whole bands, but these overlap the next by at least 1.12 eV."]}, "run_times": {"relaxation_and_ground_state": ["The learned potential PET-MAD, first guess at the structure, which DFT may not use (14 atoms): 12 s on 4 vCPUs (Intel Xeon).", "r²SCAN single point, 5 runs (14 atoms): from 10 s (5×5×5 k-mesh, light settings) to 29 s (5×5×5 k-mesh, spin-polarised, light settings) on 4 vCPUs (Intel Xeon), summing to 96 s.", "r²SCAN relaxation (14 atoms, 6×6×6 k-mesh, 4 steps): 14 s on 16 vCPUs (Intel Xeon).", "r²SCAN single point with band energies (14 atoms, 6×6×6 k-mesh, bands at 47 k-points): 15 s on 16 vCPUs (Intel Xeon).", "Together these used 15 vCPU-minutes."]}}